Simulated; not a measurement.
{"formula": "AlNb3(PO4)6", "space_group": "R3", "property": "elastic stiffness", "method": {"name": "r²SCAN, from the stresses under strains of about 1% with the atoms relaxed, at 0 K", "program": "dft", "known_error": "In our tests of r²SCAN on semiconductors and insulators without moments, the bulk modulus was typically 6% from the measured one (167 crystals), and the shear modulus 4%, mostly too high (57)."}, "notes": ["The constants are the independent ones, in Voigt's notation, with x along a and y in the plane of a and b.", "The first three moduli are a polycrystal's, as Hill's means of Reuss's and Voigt's bounds, and they give the sound speeds and the Debye temperature. The hydrostatic bulk modulus is a single crystal's, in the limit of zero pressure. The minimum conductivity is Cahill's estimate of what vibrations alone would carry in the same solid fully disordered, at high temperature, and isn't the crystal's.", "An elastically stable crystal can still have unstable vibrations.", "The remaining notes are on the crystal's structure and ground state.", "In a wide-gap oxide of Ti, V, Nb, Ta, Mo or W, the gap in r²SCAN is typically 0 to 15% below the measured edge of absorption, by our tests."], "structure": {"cell": {"a": 8.595, "c": 22.054}, "sites": [["Al", "3a", 0, 0, 0.0007], ["Nb", "3a", 0, 0, 0.2183], ["Nb", "3a", 0, 0, 0.4995], ["Nb", "3a", 0, 0, 0.7163], ["P", "9b", 0.0046, 0.728, 0.1048], ["P", "9b", 0.015, 0.2958, 0.6089], ["O", "9b", 0.0182, 0.1979, 0.2658], ["O", "9b", 0.0413, 0.8443, 0.0506], ["O", "9b", 0.0322, 0.2003, 0.5522], ["O", "9b", 0.036, 0.8299, 0.764], ["O", "9b", 0.1645, 0.697, 0.116], ["O", "9b", 0.1664, 0.4679, 0.3297], ["O", "9b", 0.164, 0.6919, 0.8302], ["O", "9b", 0.1802, 0.4722, 0.6181]], "relaxed_in": "r²SCAN", "starting_structure": "a calculated one from the Materials Project"}, "values": {"bulk_modulus_GPa": 89.9, "shear_modulus_GPa": 46.1, "young_modulus_GPa": 118, "poisson_ratio": 0.28, "elastically_stable": true, "elastic_constants_GPa": {"C11": 200, "C12": 74.6, "C13": 72.9, "C33": 78.3, "C44": 56.7, "C14": -9.3, "C15": 2.9}, "density_g_per_cm3": 3.09, "hydrostatic_bulk_modulus_GPa": 77.8, "bulk_modulus_bounds_GPa": [77.8, 102], "shear_modulus_bounds_GPa": [39.9, 52.3], "universal_anisotropy_index": 1.9, "bulk_over_shear_modulus": 1.95, "young_moduli_along_x_y_z_GPa": [130, 130, 39.6], "linear_compressibilities_along_x_y_z_per_TPa": [0.5, 0.5, 11.8], "longitudinal_sound_speed_km_per_s": 7.0, "transverse_sound_speed_km_per_s": 3.86, "mean_sound_speed_km_per_s": 4.3, "debye_temperature_K": 534, "minimum_lattice_thermal_conductivity_W_per_m_K": 1.4}, "ground_state": {"method": "r²SCAN", "program": "dft", "energy_above_hull_meV_per_atom": 0, "magnetic_order": "none"}, "run_times": {"this_property": ["r²SCAN relaxation in a fixed cell for the elastic constants, 5 runs (34 atoms, 50 k-points): from 26 s (6 steps) to 78 s (8 steps) on 16 vCPUs (AMD EPYC), summing to 5.2 min."]}}